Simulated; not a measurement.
{"formula": "AuSn3Se2", "space_group": "I4/mmm", "property": "surface energy and work function", "of": {"face": "(0 0 1)", "termination": "Se, with Sn at 0.24 Å beneath it as cut"}, "method": {"name": "r²SCAN+rVV10 on a slab", "program": "dft", "known_error": "In our r²SCAN tests, work functions were 0.2 eV too low on average and up to 0.7 (37 faces of 16 crystals), and five elements' mean surface energies within 21% of measurement; compounds' are untested."}, "notes": ["The surface stress is rough: in our test on one face of a metal, it went from 0.8 to 1.9 N/m with the mesh and the thickness.", "The cut breaks 11.8 Sn–Se (2.93 Å) bonds per nm², for the two new faces together.", "The slab is bare and stoichiometric. A learned potential (PET-OMat) chose its cut and starting positions, from which r²SCAN+rVV10 relaxed it. A reconstruction may have been missed, and no other thickness was tried.", "The values leave out spin–orbit coupling."], "caution": "Some of these results are doubtful; see the notes after them.", "values": {"surface_energy_J_per_m2": 0.38, "work_function_eV": 4.12, "tensile_surface_stress_averaged_over_directions_N_per_m": -0.2, "outer_atoms_move_out_from_slab_middle_A": {"Se": -0.05}}, "structure": {"cell": {"a": 4.115, "c": 17.504}, "sites": [["Au", "2a", 0, 0, 0], ["Sn", "2b", 0, 0, 0.5], ["Sn", "4e", 0, 0, 0.1592], ["Se", "4e", 0, 0, 0.3268]], "relaxed_in": "r²SCAN+rVV10", "starting_structure": "a calculated one from the Alexandria database", "slab": {"atoms": 12, "thickness_A": 17.5, "surface_cell": {"a": 4.12, "b": 4.12, "gamma": 90.0}}}, "ground_state": {"method": "r²SCAN+rVV10", "program": "dft", "energy_above_hull_meV_per_atom": 44, "magnetic_order": "none"}, "notes_on_the_results": {"notes": ["The atoms of so soft a crystal can stay where the learned potential left them, with forces under the limit, so the outer atoms' moves are unsure."]}, "run_times": {"this_property": ["The learned potential PET-OMat, first guess at the structure, which DFT may not use (6 atoms): 9 s on 4 vCPUs (Intel Xeon).", "The learned potential PET-OMat, screening and relaxations of candidate slabs, 3 runs (at most 112 atoms): from 41 s (1 face) to 2.9 min (13 faces) on 16 vCPUs (AMD EPYC), summing to 4.6 min.", "r²SCAN+rVV10 relaxation in a fixed cell, 2 runs (cell with vacuum): 17 s (12 atoms, 81 k-points, 5 steps) and 2.5 min (30 atoms, 28 k-points, 4 steps) on 4 vCPUs.", "r²SCAN+rVV10 relaxation in a fixed cell (48 atoms, 27 k-points, cell with vacuum, 7 steps): 4.2 min on 16 vCPUs (Intel Xeon).", "r²SCAN+rVV10 single point, 4 runs: from 32 s (12 atoms, 196 k-points, cell with vacuum) to 2.6 min (30 atoms, 60 k-points, cell with vacuum) on 4 vCPUs (Intel Xeon), summing to 6.0 min.", "r²SCAN+rVV10 single point, 2 runs: 22 s (12 atoms, 952 k-points) and 2.1 min (48 atoms, 56 k-points, cell with vacuum) on 16 vCPUs.", "Together these used 3.6 vCPU-hours.", "These runs were for 3 cuts of its faces together."]}}